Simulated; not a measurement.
{"formula": "CeNp3O8", "space_group": "Cmmm", "property": "band gap", "method": {"name": "HSE06, without phonons or spin–orbit coupling", "program": "dft", "known_error": "We have no test on such magnets, and in our tests on four magnetic dioxides of actinides HSE06 missed the measured gap by 0.3 eV on average."}, "notes": ["Spin–orbit coupling, which is left out, splits a partly filled f shell, and may change this gap markedly.", "Coordinates of k are in the reciprocal axes of the conventional cell.", "The remaining notes are on the crystal's structure and ground state.", "r²SCAN leaves the 4f electron of trivalent Ce at the Fermi level, which can make an insulator a metal. A partly filled 4f shell has several states in r²SCAN, and a calculation can end in one that is up to 0.1 eV per atom above the lowest.", "A partly filled 5f shell has several states in r²SCAN, and a calculation can end in one that is up to 0.1 eV per atom above the lowest, with another gap and another ranking of the magnetic orders.", "The ground state's moments on neptunium are the spins alone, without the orbital moments that spin–orbit coupling brings. The real moments on neptunium, and their order, may be quite different, or they may vanish.", "r²SCAN puts the filled 5f levels of neptunium too high and the empty ones too low, so the real gap may be much wider than r²SCAN's, as it was by 1.5 to 2 eV in our tests of three dioxides.", "r²SCAN can choose the wrong magnetic order, or give one to a crystal that really has none."], "caution": "Some of these results are doubtful; see the notes after them.", "values": {"band_gap_eV": 2.0, "gap_type": "direct", "valence_top_at": "zone-boundary point k = (0, 1, 0.5)", "conduction_bottom_at": "zone-boundary point k = (0, 1, 0.5)", "least_direct_gap_eV": 2.0, "band_gap_with_spin_orbit_eV": null}, "structure": {"cell": {"a": 7.675, "b": 10.856, "c": 3.841}, "sites": [["Ce", "2a", 0, 0, 0], ["Np", "2b", 0.5, 0, 0], ["Np", "4f", 0.25, 0.25, 0.5], ["O", "4j", 0, 0.1269, 0.5], ["O", "4j", 0, 0.3754, 0.5], ["O", "8p", 0.2476, 0.3742, 0]], "relaxed_in": "r²SCAN", "starting_structure": "a calculated one, made by putting other elements into a structure from the Materials Project or the Crystallography Open Database and relaxing it with the learned potential PET-OMat"}, "ground_state": {"method": "r²SCAN", "program": "dft", "energy_above_hull_meV_per_atom": 0, "band_gap_eV": 0.42, "band_gap_with_spin_orbit_eV": 0.29, "magnetic_order": "ferromagnetic"}, "notes_on_the_results": {"notes": ["Both edges belong to the majority spin.", "The valence bands are as high at Γ, to within 0.01 eV.", "HSE06's state is the lower of two that were found with the d or f orbitals filled differently, by 13 meV per atom.", "HSE06 with spin–orbit coupling isn't set up here for magnets. The change that the coupling makes in r²SCAN would leave a gap of 1.87 eV, but what it does to this partly filled shell there needn't hold in HSE06."]}, "run_times": {"this_property": ["HSE06 single point with band energies, 2 runs (12 atoms, 54 k-points, bands at 4 k-points, spin-polarised): 2.6 to 4.1 min each on 16 vCPUs.", "PBEsol+U single point, 2 runs (12 atoms, 16 k-points, spin-polarised): 9 to 24 s each on 4 vCPUs.", "PBEsol+U search for the lowest filling of the orbitals (12 atoms, 16 k-points, spin-polarised, light settings): 4.4 min on 4 vCPUs (Intel Xeon Platinum 8175M).", "Together these used 2.1 vCPU-hours."]}}